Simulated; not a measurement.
{"title": "Ir dissolved in ZrB₂", "series": ["Guests in ZrB₂, between the sites", "Guests in ZrB₂, on the B site", "Guests in ZrB₂, on the Zr site", "Ir in conducting borides, oxides and phosphides, between the sites", "Ir in conducting borides, oxides and phosphides, on a metal's site", "Ir in conducting borides, oxides and phosphides, on a non-metal's site"], "method": "Plane-wave PAW DFT in our DFT code, in a neutral periodic cell of the ideal crystal, of fixed size, at 0 K, with no zero-point energy or spin–orbit coupling. The learned potential PET-OMat-S 1.0 proposed starting structures, and gives none of the values. r²SCAN relaxed them with quicker settings: a 2×2×2 k-mesh, a smearing of 0.2 eV, coarser grids, larger cores for a host's late metals, and plane waves that fade out around 390 eV. r²SCAN's energies are single points at those structures, on a 5×5×5 mesh (interpolated from a coarser one) with that cutoff at 570 eV and a search for lower electronic and magnetic states, and are extrapolated from a smearing of 0.1 eV to none. PBEsol, RPBE and optB86b-vdW gave single points on the coarse mesh, with spin only where r²SCAN has moments and with those structures stretched to each one's own lattice, and take r²SCAN's correction for the mesh.", "definitions": "A solution energy is that of putting one guest atom in the crystal, and is positive where that costs energy. The guest comes from face-centred cubic Ir. A removed host atom goes to a reservoir at either of two limits. Each is where the host meets that pure element (hexagonal close-packed Zr; α-rhombohedral B) or, if that comes first, where the other element's vacancies cost nothing. Each method has its own limits, which are named as in r²SCAN. These are outer bounds, which ignore antisites, the host's other compounds and any that the guest would form. A relaxation volume is by how much the defect would swell the crystal at a fixed shape (which the bulk modulus also assumes), from the cell's pressure. The strain energy is roughly what that swelling would take off the solution energy, and hasn't been taken off. A route's highest saddle includes the making of any vacancy, and so is its activation energy in equilibrium, along its easiest direction. Routes and sites that aren't listed aren't compared, and may be lower.", "known_errors": "These solution energies haven't been checked against measurements. Interstitials' barriers in compounds haven't been checked against measurements. In compounds, activation energies were on average 51% off the measured ones, and 9 of 10 were too high. That misses our mark for the values. In tests, a final mesh 1.6 times as dense moved 9 solution energies by 0.03 eV on average (0.9% of their size, and 0.06 eV at most). Cells of twice the size moved 15 solution energies by 0.05 eV on average (1.4% of their size, and 0.19 eV at most). VASP in our DFT code's place moved 9 solution energies by 0.01 eV on average (0.3% of their size, and 0.03 eV at most).", "doubts": ["Some of these results are doubtful; see the notes after them."], "host": {"name": "ZrB₂", "structure": "AlB₂ type", "space_group": "P6/mmm (191)", "r²SCAN lattice constants, Å": [3.168, 3.168, 3.551], "r²SCAN bulk modulus, GPa": 243, "supercell": "192 sites, at least 12.67 Å from their images", "formation energy, eV per atom": {"r²SCAN": -1.07, "PBEsol": -1.08, "RPBE": -1.0, "optB86b-vdW": -1.05}, "r²SCAN mean Bader charges, e": {"Zr": 1.65, "B": -0.83}, "r²SCAN chemical potentials, in eV from the pure elements'": {"Zr-rich": {"Zr": 0.0, "B": -1.6}, "B-rich": {"Zr": -3.2, "B": 0.0}}}, "sites": {"on the Zr site": {"solution energy, eV": {"against pure Zr": {"r²SCAN": 5.46, "PBEsol": 5.49, "RPBE": 5.14, "optB86b-vdW": 5.42}, "Zr-rich": {"r²SCAN": 5.46, "PBEsol": 5.49, "RPBE": 5.14, "optB86b-vdW": 5.42}, "B-rich": {"r²SCAN": 2.26, "PBEsol": 2.25, "RPBE": 2.15, "optB86b-vdW": 2.26}}, "agreement": "r²SCAN, PBEsol, RPBE and optB86b-vdW put its value against pure Zr from 5.14 to 5.49 eV, a spread of 6% of r²SCAN's value.", "in r²SCAN": {"guest's nearest atoms' distances, Å": {"B": [2.24, 2.24, 2.24, 2.24, 2.25, 2.25]}, "guest's Bader charge, e": -0.47, "guest's Bader volume, Å³": 17.4, "guest's moment, μB": 0.0, "relaxation volume, Å³": -0.8, "those distances in the perfect crystal, Å": {"B": [2.55, 2.55, 2.55, 2.55, 2.55, 2.55, 2.55, 2.55, 2.55, 2.55, 2.55, 2.55], "Zr": [3.17, 3.17, 3.17, 3.17, 3.17, 3.17]}, "guest's distance from the site, Å": 0.57, "largest move of a host atom, Å": 0.07, "strain energy of the fixed cell, eV": 0.0, "atoms around the guest (x y z from it, Å)": "B 1.60 0.92 1.28; B 0.00 -1.85 1.28; B 0.00 1.85 1.28; B -1.60 -0.92 1.28; B 1.60 -0.92 1.28; B -1.60 0.92 1.28; B 1.57 -0.90 -2.38; B -1.57 0.91 -2.38; B 1.57 0.91 -2.38; B 0.00 -1.81 -2.38; B -1.57 -0.91 -2.38; B 0.00 1.81 -2.38; Zr 0.00 0.00 3.02; Zr 1.56 -2.70 -0.57; Zr 3.12 0.00 -0.57; Zr -1.56 2.70 -0.57; Zr -3.12 0.00 -0.57; Zr -1.56 -2.70 -0.57; Zr 1.56 2.70 -0.57"}}, "on the B site": {"solution energy, eV": {"against pure B": {"r²SCAN": 4.36, "PBEsol": 4.72, "RPBE": 4.36, "optB86b-vdW": 4.57}, "Zr-rich": {"r²SCAN": 2.76, "PBEsol": 3.1, "RPBE": 2.87, "optB86b-vdW": 2.99}, "B-rich": {"r²SCAN": 4.36, "PBEsol": 4.72, "RPBE": 4.36, "optB86b-vdW": 4.57}}, "agreement": "r²SCAN, PBEsol, RPBE and optB86b-vdW put its value against pure B from 4.36 to 4.72 eV, a spread of 8% of r²SCAN's value.", "in r²SCAN": {"guest's nearest atoms' distances, Å": {"B": [2.03, 2.04, 2.04], "Zr": [2.64, 2.64, 2.64, 2.64, 2.64, 2.64]}, "guest's Bader charge, e": -1.75, "guest's Bader volume, Å³": 18.2, "guest's moment, μB": 0.0, "relaxation volume, Å³": 17.6, "those distances in the perfect crystal, Å": {"B": [1.83, 1.83, 1.83]}, "guest's distance from the site, Å": 0.0, "largest move of a host atom, Å": 0.21, "strain energy of the fixed cell, eV": 0.12, "atoms around the guest (x y z from it, Å)": "B -1.76 1.02 0.00; B 0.00 -2.04 0.00; B 1.76 1.02 0.00; Zr 1.64 -0.94 1.85; Zr -1.63 -0.94 1.85; Zr 1.64 -0.94 -1.85; Zr 0.00 1.89 1.85; Zr 0.00 1.89 -1.85; Zr -1.63 -0.94 -1.85; B -1.63 2.78 0.00; B 1.59 -2.80 0.00; B -3.22 0.02 0.00; B -1.59 -2.80 0.00; B 3.22 0.02 0.00; B 1.63 2.78 0.00"}}, "added, as an interstitial": {"solution energy, eV": {"r²SCAN": 7.55, "PBEsol": 7.99, "RPBE": 7.45, "optB86b-vdW": 7.72}, "agreement": "r²SCAN, PBEsol, RPBE and optB86b-vdW put it from 7.45 to 7.99 eV, a spread of 7% of r²SCAN's value.", "in r²SCAN": {"form": "The guest is on a site of B, 0.07 Å from its centre. Empty or shared site: B (1.8 Å from the guest). An atom of B (2.0 Å from the guest) lies off the sites, 1.47 Å from an atom of B. An atom of B (2.0 Å from the guest) lies off the sites, 1.47 Å from an atom of B.", "guest's nearest atoms' distances, Å": {"B": [2.05, 2.05, 2.07, 2.07], "Zr": [2.65, 2.65]}, "guest's moment, μB": 0.0, "relaxation volume, Å³": 29.6, "atoms around the guest (x y z from it, Å)": "B 1.29 -1.59 0.00; B 2.02 -0.32 0.00; B -0.03 2.07 0.00; B -1.80 -1.01 0.00; Zr -1.67 0.96 -1.82; Zr -1.67 0.96 1.82; Zr 1.59 1.05 1.89; Zr -0.11 -1.90 -1.89; Zr -0.11 -1.90 1.89; Zr 1.59 1.05 -1.89; B 1.56 2.86 0.00; B -1.70 -2.78 0.00; B -1.63 2.83 0.00; B -3.26 0.00 0.00; B 1.46 -3.10 0.00; B 3.42 0.28 0.00", "strain energy of the fixed cell, eV": 0.34}}}, "compared": {"Zr-rich": {"lowest of these sites": {"r²SCAN": "B site", "PBEsol": "B site", "RPBE": "B site", "optB86b-vdW": "B site"}, "each route's highest saddle over the guest on its lowest site, eV": {"as an interstitial": {"r²SCAN": 8.51, "PBEsol": 8.56, "RPBE": 8.13, "optB86b-vdW": 8.35}, "by Zr vacancies": {"r²SCAN": 12.01, "PBEsol": 12.36, "RPBE": 11.27, "optB86b-vdW": 11.89}}, "lowest of these routes": {"r²SCAN": "as an interstitial", "PBEsol": "as an interstitial", "RPBE": "as an interstitial", "optB86b-vdW": "as an interstitial"}}, "B-rich": {"lowest of these sites": {"r²SCAN": "Zr site", "PBEsol": "Zr site", "RPBE": "Zr site", "optB86b-vdW": "Zr site"}, "each route's highest saddle over the guest on its lowest site, eV": {"as an interstitial": {"r²SCAN": 9.01, "PBEsol": 9.41, "RPBE": 8.84, "optB86b-vdW": 9.08}, "by Zr vacancies": {"r²SCAN": 6.11, "PBEsol": 6.72, "RPBE": 6.01, "optB86b-vdW": 6.3}}, "lowest of these routes": {"r²SCAN": "by Zr vacancies", "PBEsol": "by Zr vacancies", "RPBE": "by Zr vacancies", "optB86b-vdW": "by Zr vacancies"}}}, "notes_on_the_results": {"doubts": ["The route as an interstitial has doubts, which its own record lists.", "The route by Zr vacancies has doubts, which its own record lists."]}, "run_times": ["r²SCAN relaxation of the perfect supercell, in our DFT code (192 atoms): 78 s on 16 vCPUs (AMD EPYC).", "r²SCAN single points at the full cutoff, on the fine mesh with a search for lower electronic states, and on the coarse mesh, in our DFT code, 9 runs (192 to 193 atoms): 39 to 44 s each on one H100.", "single points in PBEsol, RPBE, optB86b-vdW, in our DFT code, 4 runs (192 to 193 atoms): 12 to 55 s each on one H100.", "relaxations of a reference crystal or molecule in each functional, in our DFT code, 8 runs (1 to 36 atoms): 8 to 83 s each on 8 vCPUs (AMD EPYC, Intel Xeon).", "a search for single sites' forms with the learned potential PET-OMat-S 1.0, which only proposes structures, 2 runs (192 atoms): 191 to 205 s each on 4 vCPUs (AMD EPYC).", "r²SCAN relaxations of one site, in our DFT code, 2 runs (192 atoms): 264 to 462 s each on 8 vCPUs (AMD EPYC 9755).", "a search for forms and paths with the learned potential PET-OMat-S 1.0, which only proposes structures (193 atoms): 5,058 s on 8 vCPUs (AMD EPYC).", "a stretch of the search for the lowest path, which is many r²SCAN relaxations and elastic bands, in our DFT code, 2 runs (193 atoms): 1,264 to 1,366 s each on one H100.", "a search for forms and paths with the learned potential PET-MAD-S 1.6, which only proposes structures (193 atoms): 6,939 s on 8 vCPUs (AMD EPYC)."]}